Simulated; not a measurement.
{"formula": "TlBF4", "space_group": "Pnma", "property": "Seebeck coefficient against doping and temperature", "of": {"carriers": "holes"}, "method": {"name": "Boltzmann equation at a constant relaxation time, on r²SCAN's bands with spin–orbit coupling", "program": "The DFT code and BoltzTraP2 26.3.1", "known_error": "In our only tests with gaps over 1 eV in r²SCAN, on three oxides and TiCoSb, whose gaps reach 2.2 eV, it fell short of all 14 measured coefficients, typically by a third. Our checks add no k-points between the lines that a note describes, so a value can occasionally be off by several times what they show, above all where many bands cross near an edge, as in a supercell."}, "notes": ["Each mass is that of one parabolic band with as many holes and the same conductivity or Seebeck coefficient.", "The values without an axis are for grains of all orientations side by side.", "While one sign of carrier conducts, the coefficient depends on how the relaxation time changes with energy, and not on its length. The second set of values has scattering in proportion to the density of states, which in doped crystals missed measurements by more, nearly always falling short, and sometimes had the wrong sign.", "Doping only moves the Fermi level in the static crystal's bands, which is crude at 10²¹ per cm³. Phonon drag and polarons are left out, and whether the crystal can be so doped or so heated isn't calculated.", "The remaining notes are on the crystal's structure and ground state.", "Without spin–orbit coupling, the gap in r²SCAN of a halide of Tl or Pb is typically about 10% too narrow.", "With spin–orbit coupling a gap in r²SCAN is usually too narrow, so it needn't be nearer the real one than the gap without."], "caution": "Some of these results are doubtful; see the notes after them.", "structure": {"cell": {"a": 9.136, "b": 5.56, "c": 7.265}, "sites": [["Tl", "4c", 0.1839, 0.25, 0.1653], ["B", "4c", 0.0655, 0.25, 0.6914], ["F", "4c", 0.1807, 0.25, 0.5641], ["F", "4c", 0.4305, 0.25, 0.8968], ["F", "8d", 0.0778, 0.0444, 0.8044]], "relaxed_in": "r²SCAN", "starting_structure": "a measured one from the Crystallography Open Database"}, "values": {"net_doping_per_cm3": [1e+18, 1e+19, 1e+20, 1e+21], "seebeck_coefficient_microvolt_per_K": {"300 K": [703, 504, 309, 134], "600 K": [807, 609, 411, 222], "900 K": [855, 657, 459, 264]}, "seebeck_coefficient_with_scattering_by_density_of_states_microvolt_per_K": {"300 K": [647, 449, 252, 71], "600 K": [760, 562, 365, 186], "900 K": [861, 662, 466, 282]}, "seebeck_coefficient_by_axis_microvolt_per_K": {"a": {"300 K": [687, 488, 292, 110], "600 K": [771, 572, 375, 183], "900 K": [820, 622, 424, 229]}, "b": {"300 K": [796, 597, 400, 216], "600 K": [881, 683, 484, 286], "900 K": [898, 700, 501, 301]}, "c": {"300 K": [700, 502, 306, 132], "600 K": [809, 611, 413, 226], "900 K": [860, 662, 464, 269]}}, "conductivity_over_relaxation_time_1e18_per_ohm_m_s": {"300 K": [0.0072, 0.072, 0.7, 5.7], "600 K": [0.0047, 0.047, 0.46, 4.2], "900 K": [0.0038, 0.038, 0.38, 3.6]}, "conductivity_over_relaxation_time_by_axis_1e18_per_ohm_m_s": {"a": {"300 K": [0.014, 0.14, 1.3, 9.9], "600 K": [0.0072, 0.071, 0.7, 6.0], "900 K": [0.0049, 0.049, 0.48, 4.4]}, "b": {"300 K": [0.0025, 0.025, 0.26, 3.0], "600 K": [0.0034, 0.034, 0.34, 3.5], "900 K": [0.0036, 0.036, 0.36, 3.7]}, "c": {"300 K": [0.0054, 0.054, 0.53, 4.2], "600 K": [0.0035, 0.035, 0.35, 3.2], "900 K": [0.0029, 0.029, 0.29, 2.7]}}, "fermi_level_below_the_valence_band_top_eV": {"300 K": [-0.15, -0.09, -0.03, 0.04], "600 K": [-0.37, -0.25, -0.13, -0.01], "900 K": [-0.61, -0.43, -0.25, -0.07]}, "conductivity_mass_in_electron_masses": {"300 K": [3.9, 3.9, 4.0, 4.9], "600 K": [6.0, 6.0, 6.1, 6.7], "900 K": [7.5, 7.5, 7.5, 7.9]}, "seebeck_mass_in_electron_masses": {"300 K": [5.1, 5.1, 5.1, 5.2], "600 K": [5.7, 5.7, 5.7, 5.8], "900 K": [5.5, 5.5, 5.5, 5.5]}, "highest_power_factor_over_relaxation_time_1e10_W_per_m_K2_s": {"300 K": 11, "600 K": 21, "900 K": 25}, "doping_at_that_power_factor_per_cm3": {"300 K": 7e+20, "600 K": 1e+21, "900 K": 1e+21}, "seebeck_coefficient_at_that_power_factor_microvolt_per_K": {"300 K": 162, "600 K": 222, "900 K": 264}, "gap_of_these_bands_eV": 5.81}, "ground_state": {"method": "r²SCAN", "program": "dft", "energy_above_hull_meV_per_atom": 0, "magnetic_order": "none"}, "notes_on_the_results": {"notes": ["The bands have a gap of 5.81 eV, against a gap of 6.13 eV without spin–orbit coupling.", "Within 0.3 eV of their top, the valence bands have maxima at Γ (one valley), at the zone-boundary point k = (0, 0.5, 0) (one valley, 0.07 eV lower), at a point near k = (0.5, 0.32, 0.08) (2 valleys, 0.11 eV lower) and at the zone-boundary point k = (0.5, 0.5, 0.5) (one valley, shared by 2 bands, 0.14 eV lower). Here k is in the reciprocal axes of the conventional cell. Valleys with a barrier of under 15 meV between them count as one. Where two bands cross, the interpolation can make the crossing look like a valley.", "The sums count the calculated bands' states within 1.2 eV of the band edges, with BoltzTraP2's limit on the Fermi function's argument (fd._FD_XMAX) set to 60. For the second set, our script finds the mean squared velocity at each energy in bins of 0.005 meV, on up to eight randomly shifted k-meshes.", "BoltzTraP2 interpolated the bands from 585 k-points that symmetry leaves distinct, and misses further points near the edges by about 2 meV. The crystal's lattice planes lie up to 9.1 Å apart, so each k-point near a band edge was put on a line of 16 across the zone, at right angles to those planes. As a check, the sums were repeated with lines of half as many, and with a Fourier series that is smoother from one line to the next, each time with other random shifts. That changes the given tables of Seebeck coefficients and conductivities by 3% or less, with a coefficient's size taken as at least 86 μV/K and at most 500.", "The highest power factor is sought among the dopings of 10¹⁷ to 10²¹ per cm³ that give the coefficient the carriers' own sign, and leave the Fermi level within 0.5 eV of the gap. At 600 and 900 K it is still rising at one of those limits."]}, "run_times": {"this_property": ["r²SCAN+SOC single point with band energies, 3 runs (24 atoms, 24 k-points): from 13 s (bands at 4 k-points) to 67 s (bands at 135 k-points) on 16 vCPUs (Intel Xeon), summing to 1.7 min.", "r²SCAN+SOC single point with band energies, 3 runs (24 atoms, 24 k-points, bands at 154 k-points): 2.1 to 3.4 min each on 16 vCPUs (Intel Xeon), summing to 8.2 min.", "BoltzTraP2, band interpolation and Boltzmann transport, 3 runs (24 atoms, 8 bands): from 13 s (585 irreducible k-points) to 16 s (323 irreducible k-points) on 4 vCPUs (Intel Xeon), summing to 43 s.", "BoltzTraP2, band interpolation and search for valleys (24 atoms, 8 bands, 129 irreducible k-points): 3 s on 4 vCPUs (AMD EPYC).", "Together these used 2.7 vCPU-hours."]}}